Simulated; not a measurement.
{"formula": "BaSr4Zn5", "space_group": "P4/mmm", "property": "plasma frequency and Fermi velocity", "method": {"name": "r²SCAN", "program": "The DFT code and BoltzTraP2 26.3.1", "known_error": "In our tests on 28 metals, its plasma frequencies missed the measured ones by 13% in the median and were mostly too high, most of all in the magnets Fe and FeSn, at 1.7 and 2.6 times the measured."}, "notes": ["BoltzTraP2 interpolated the bands from 200 irreducible k-points. The sums over the Fermi surface are at 300 K, without spin–orbit coupling. The plasma frequency is Drude's, unscreened. All electrons are taken to have one mean free path λ, which isn't calculated. Correlations that make electrons heavier are left out."], "values": {"plasma_frequency_eV": 4.41, "rms_fermi_velocity_1e5_m_per_s": 5.97, "resistivity_times_mean_free_path_1e-16_ohm_m2": 16.5, "lowest_plasma_frequency_eV": 3.86, "highest_plasma_frequency_eV": 4.66, "resistivity_times_mean_free_path_along_best_axis_1e-16_ohm_m2": 14.0, "resistivity_times_mean_free_path_along_worst_axis_1e-16_ohm_m2": 25.3}, "structure": {"cell": {"a": 3.932, "c": 19.535}, "sites": [["Ba", "1a", 0, 0, 0], ["Sr", "2g", 0, 0, 0.2049], ["Sr", "2g", 0, 0, 0.4014], ["Zn", "1d", 0.5, 0.5, 0.5], ["Zn", "2h", 0.5, 0.5, 0.1094], ["Zn", "2h", 0.5, 0.5, 0.3029]], "relaxed_in": "r²SCAN", "starting_structure": "a calculated one from the Alexandria database"}, "ground_state": {"method": "r²SCAN", "program": "dft", "energy_above_hull_meV_per_atom": 40, "magnetic_order": "none"}, "notes_on_the_results": {"notes": ["The plasma frequency is 4.66 eV in the ab plane and 3.86 along c, with a root mean square of 4.41. On their own k-mesh, these sums have 0.63 states per eV and atom at the Fermi level.", "The resistivity times λ is 14.0 × 10⁻¹⁶ Ω m² in the ab plane and 25.3 along c, with a harmonic mean of 16.5."]}, "run_times": {"this_property": ["r²SCAN single point with band energies (10 atoms, 144 k-points, bands at 44 k-points): 17 s on 4 vCPUs (AMD EPYC).", "r²SCAN single point with band energies, 4 runs (10 atoms, 144 k-points): from 12 s (bands at 200 k-points) to 21 s (bands at 320 k-points) on 16 vCPUs (AMD EPYC), summing to 63 s.", "BoltzTraP2, band interpolation and Boltzmann transport, 3 runs (10 atoms, 11 bands): from 11 s (44 irreducible k-points) to 13 s (200 irreducible k-points) on 4 vCPUs (Intel Xeon), summing to 36 s.", "Together these used 20 vCPU-minutes."]}}